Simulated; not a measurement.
{"material": "amorphous SiO₂/largely crystalline HfO₂ with an oxide layer of 75% Sc and 25% P", "family": "dipole layers between amorphous silica and largely crystalline hafnia", "design": {"dopant": "P", "codopant": "Sc", "share": 75}, "added_cations_1e14_per_cm2": {"P": 1.81, "Sc": 5.44}, "method": "Learned potentials made this structure. NEP89 quenched the two films, and PET-MAD relaxed them, and then, with every mass set to 25 u, melted the middle of the stack at 5000 K, held it at 3200 K for 4.5 ps, cooled it to 1400 K in 9 ps and then to 100 K, and relaxed it. r²SCAN at 500 eV (PAW, Γ point, dipole correction) then relaxed it for up to 12 steps, towards 0.12 eV/Å. Atoms tagged 0 stayed where the potentials put them, and those tagged 2 moved as one body. The undoped stacks' and crystalline oxides' values were calculated beforehand in the DFT code, with the same PAW files. A threshold shift is the vacuum step of a blank, which is the same stack with a layer of HfO₂, less this stack's. In trials with P alone, no chain of bonds joined the silica to the hafnia in 3 of 16 cells. The shift of such a cell is that of two separate faces with the oxide between them, and not of a bonded gate stack.", "check_against_measurements": "This method missed its check: for six elements, differences between mean shifts were 0.32 V off, where 0.25 was allowed and predicting no change gives 0.44. That supports a large change's direction, and not its size. The other quantities are unchecked. No measured shift was compared for P. Measured with Sc alone, in other stacks: −0.05 V for a whole film of its oxide, with fixed charge taken out (Adachi et al., ECS Transactions 11(4), 157, 2007).", "limits": "There is no silicon channel, gate metal or fixed charge, and the layer was put at the interface by hand. The potentials have no explicit long-range electrostatics. PET-MAD's energies favour large dipoles more than r²SCAN's do, so it probably exaggerates differences between layers. The slab's free faces can set its gap. The melt's height is fixed by an assumed volume for each oxide, which the added thickness mostly repeats.", "note": "This is one small glass. Its step scatters from glass to glass by 0.6 to 1.2 V, depending on the layer, so only the mean of many is a prediction. A state's shares are as the DFT code divides it among the atoms, and another division would give other shares.", "zero_of_the_shifts": "The blank only adds HfO₂ to HfO₂, which should shift nothing, yet its vacuum step lies 0.26 ± 0.05 V from that of the stack with no layer, for an unknown cause. So the zero of these shifts is unsure by about that much, and those from the blank were mostly more negative than the measured ones. This layer's mean shift is negative from the blank and positive from the stack with no layer, so the calculation doesn't show which way it moves a threshold.", "threshold_shift_of_all_cells_V": {"mean": -0.219, "standard_error": 0.077, "cells": 128, "mean_from_the_stack_with_no_layer": 0.046}, "r2SCAN": {"vacuum_step_hafnia_less_silica_eV": -1.242, "slab_gap_eV": 4.122, "highest_filled_state_shares": {"O": 0.94, "Si": 0.0, "Hf": 0.03, "Sc": 0.03, "P": 0.0}, "lowest_empty_state_shares": {"O": 0.44, "Si": 0.0, "Hf": 0.52, "Sc": 0.04, "P": 0.0}, "threshold_shift_V": -0.398, "largest_force_left_eV_per_angstrom": 0.112, "dopants": {"P": {"effective_coordination_number": 3.97, "oxygen_bond_angstrom": 1.543, "share_of_its_oxygens_on_Si": 0.25, "share_of_its_oxygens_on_Hf": 0.5}, "Sc": {"effective_coordination_number": 4.92, "oxygen_bond_angstrom": 2.071, "share_of_its_oxygens_on_Si": 0.12, "share_of_its_oxygens_on_Hf": 0.79}}, "Si_O_Si_bridges": 45, "oxygens_on_one_Si": 6, "O_O_bonds": 0}, "HSE06_on_that_structure": {"vacuum_step_hafnia_less_silica_eV": -1.343, "slab_gap_eV": 5.141}, "structure_from_the_learned_potentials": {"cell_angstrom": [10.5, 10.5, 29.0], "elements": "O O Si O Si O Si O O O O Si O Si O O Si O O O O O O Si O O O O Si O O O Si Si Si O O Si O O Si O Si O O Si Si O O Si O Si Si O Si Si O O O O O O O O O O O Si O O Si Si O O Hf Hf O O O Hf Hf O O O O Hf Hf O Hf O Hf Hf O O O O O O O Hf Hf O O O O O O O O O Hf Hf O O O Hf Hf O O Hf O Hf O O O O Hf O Hf Hf O Hf Hf O O O O O Hf O Hf O O O Sc Sc Sc P Sc P O O O Sc O O O O O Sc O O O O O O", "tags": "0000110011101101010100000011000010000101101100111010111101000110010010101112212211121221222121112122111121111221121212222122211122211222121212211111111111111111111111", "positions_angstrom": [[2.664, 7.051, 7.406], [5.564, 3.476, 7.877], [6.219, 0.589, 6.907], [2.446, 10.055, 8.817], [4.23, 4.291, 11.687], [5.055, 0.007, 13.07], [6.163, 3.412, 6.376], [1.375, 8.033, 5.373], [6.156, 0.443, 10.632], [6.647, 6.619, 9.968], [9.934, 8.462, 11.663], [8.824, 4.387, 7.194], [4.788, 5.818, 11.711], [4.929, 10.157, 14.652], [7.292, 1.156, 8.019], [0.564, 5.773, 11.312], [5.41, 6.345, 5.883], [4.067, 7.199, 9.698], [6.736, 7.254, 5.574], [0.366, 10.287, 10.08], [0.376, 8.959, 7.624], [8.032, 5.595, 7.874], [9.531, 3.603, 8.435], [0.558, 3.048, 8.457], [3.46, 4.846, 8.455], [6.916, 9.828, 6.172], [6.62, 5.502, 16.599], [5.21, 3.53, 12.847], [0.179, 8.973, 6.026], [4.008, 6.889, 5.189], [3.392, 2.081, 8.477], [5.607, 4.732, 5.559], [1.017, 4.184, 11.292], [7.649, 8.38, 6.364], [3.836, 6.4, 8.333], [9.908, 4.815, 6.054], [5.872, 1.86, 5.91], [9.625, 9.993, 11.081], [5.21, 6.528, 7.482], [1.183, 7.841, 9.827], [8.968, 2.304, 11.817], [7.77, 8.082, 7.975], [5.295, 7.052, 10.759], [9.231, 6.796, 9.804], [9.162, 8.438, 5.727], [3.307, 0.58, 7.855], [7.88, 6.793, 8.936], [9.583, 0.806, 12.101], [7.697, 2.757, 12.833], [0.934, 4.253, 5.948], [2.583, 4.238, 11.882], [4.21, 3.451, 8.741], [7.456, 0.85, 9.683], [7.506, 9.792, 12.76], [1.082, 9.271, 9.045], [6.114, 9.92, 11.957], [0.987, 2.714, 5.327], [4.596, 3.5, 10.328], [1.383, 4.032, 7.478], [1.86, 5.415, 5.315], [4.829, 0.07, 7.603], [1.162, 3.306, 9.929], [8.212, 2.153, 10.371], [2.594, 0.757, 6.4], [7.766, 3.491, 6.395], [3.887, 0.606, 15.47], [0.278, 0.039, 5.519], [2.464, 6.873, 5.786], [5.53, 8.454, 11.499], [0.528, 1.597, 7.708], [10.488, 7.196, 10.716], [1.073, 1.298, 6.178], [2.382, 7.672, 19.753], [4.756, 5.003, 18.13], [8.447, 2.08, 19.561], [2.426, 8.711, 23.39], [0.956, 8.714, 21.997], [8.39, 10.048, 10.013], [8.926, 8.722, 21.79], [2.428, 1.709, 23.39], [4.108, 8.773, 19.557], [4.896, 0.009, 20.271], [6.353, 10.313, 15.477], [1.28, 10.462, 23.811], [6.136, 8.858, 18.577], [2.427, 5.207, 23.388], [10.344, 3.46, 22.275], [2.147, 2.259, 19.044], [7.681, 5.212, 23.374], [3.725, 6.959, 23.76], [5.09, 6.961, 22.284], [5.416, 3.502, 16.903], [3.724, 10.46, 23.765], [10.057, 6.704, 20.097], [7.619, 6.794, 18.99], [3.316, 10.186, 18.339], [8.927, 1.711, 21.792], [9.934, 1.65, 18.13], [0.959, 5.209, 21.992], [5.088, 10.461, 22.287], [8.614, 5.16, 19.68], [10.282, 8.978, 18.692], [3.726, 3.416, 16.082], [9.225, 4.197, 15.026], [3.672, 8.715, 21.804], [0.764, 6.535, 14.563], [7.366, 3.664, 19.947], [4.513, 3.463, 20.208], [1.637, 2.927, 14.069], [6.202, 8.712, 21.991], [5.091, 3.46, 22.284], [8.287, 8.808, 19.174], [4.062, 7.797, 17.607], [6.204, 1.709, 21.998], [10.175, 3.43, 11.982], [10.346, 6.961, 22.273], [0.898, 7.197, 18.72], [8.977, 6.964, 23.742], [6.534, 10.459, 23.809], [7.679, 8.712, 23.376], [8.93, 5.213, 21.789], [9.065, 2.669, 16.4], [1.28, 3.461, 23.811], [8.976, 10.464, 23.753], [3.676, 1.708, 21.804], [5.084, 1.792, 17.951], [5.749, 6.773, 18.025], [4.221, 8.744, 15.011], [7.682, 1.71, 23.38], [10.342, 10.464, 22.277], [3.724, 3.456, 23.76], [3.023, 9.355, 16.528], [3.917, 1.658, 19.577], [6.204, 5.212, 21.99], [6.535, 3.464, 23.805], [1.283, 6.958, 23.806], [4.948, 6.845, 20.028], [8.975, 3.463, 23.746], [0.754, 3.465, 18.49], [3.676, 5.207, 21.804], [8.017, 5.903, 15.3], [0.958, 1.712, 21.995], [6.536, 6.963, 23.804], [7.72, 7.69, 14.781], [3.586, 5.22, 19.74], [6.554, 0.212, 17.55], [2.388, 2.011, 15.59], [0.254, 7.473, 15.646], [0.714, 4.384, 14.767], [6.606, 3.625, 13.578], [7.782, 0.208, 19.635], [9.167, 0.914, 15.543], [0.733, 3.222, 16.471], [8.147, 9.598, 14.654], [7.046, 5.082, 13.627], [10.075, 3.44, 20.19], [9.744, 6.674, 16.52], [6.479, 3.072, 15.006], [10.185, 8.827, 15.22], [10.196, 10.321, 17.006], [1.695, 5.231, 18.728], [8.234, 9.541, 17.292], [7.462, 2.206, 17.551], [1.435, 7.824, 16.664], [9.276, 4.299, 17.979], [1.505, 0.189, 16.313]]}, "structure_after_r2SCAN": {"cell_angstrom": [10.5, 10.5, 29.0], "elements": "O O Si O Si O Si O O O O Si O Si O O Si O O O O O O Si O O O O Si O O O Si Si Si O O Si O O Si O Si O O Si Si O O Si O Si Si O Si Si O O O O O O O O O O O Si O O Si Si O O Hf Hf O O O Hf Hf O O O O Hf Hf O Hf O Hf Hf O O O O O O O Hf Hf O O O O O O O O O Hf Hf O O O Hf Hf O O Hf O Hf O O O O Hf O Hf Hf O Hf Hf O O O O O Hf O Hf O O O Sc Sc Sc P Sc P O O O Sc O O O O O Sc O O O O O O", "tags": "0000110011101101010100000011000010000101101100111010111101000110010010101112212211121221222121112122111121111221121212222122211122211222121212211111111111111111111111", "positions_angstrom": [[2.664, 7.051, 7.406], [5.564, 3.476, 7.877], [6.219, 0.589, 6.907], [2.446, 10.055, 8.817], [4.174, 4.271, 11.653], [4.806, 0.014, 12.813], [6.163, 3.412, 6.376], [1.375, 8.033, 5.373], [6.073, 0.422, 10.483], [6.629, 6.576, 9.948], [9.91, 8.464, 11.656], [8.824, 4.387, 7.194], [4.764, 5.782, 11.69], [4.575, 10.116, 14.366], [7.292, 1.156, 8.019], [0.536, 5.76, 11.301], [5.41, 6.345, 5.883], [4.047, 7.19, 9.695], [6.736, 7.254, 5.574], [0.342, 10.285, 10.058], [0.376, 8.959, 7.624], [8.032, 5.595, 7.874], [9.531, 3.603, 8.435], [0.558, 3.048, 8.457], [3.46, 4.846, 8.455], [6.916, 9.828, 6.172], [6.229, 5.433, 16.319], [5.09, 3.423, 12.795], [0.179, 8.973, 6.026], [4.008, 6.889, 5.189], [3.392, 2.081, 8.477], [5.607, 4.732, 5.559], [0.971, 4.166, 11.284], [7.649, 8.38, 6.364], [3.836, 6.4, 8.333], [9.908, 4.815, 6.054], [5.872, 1.86, 5.91], [9.606, 9.986, 11.06], [5.21, 6.528, 7.482], [1.169, 7.838, 9.829], [8.908, 2.286, 11.747], [7.77, 8.082, 7.975], [5.279, 7.011, 10.743], [9.214, 6.803, 9.806], [9.162, 8.438, 5.727], [3.307, 0.58, 7.855], [7.871, 6.788, 8.935], [9.548, 0.809, 12.058], [7.59, 2.698, 12.711], [0.934, 4.253, 5.948], [2.546, 4.249, 11.834], [4.21, 3.451, 8.741], [7.434, 0.819, 9.644], [7.335, 9.891, 12.671], [1.081, 9.267, 9.046], [5.978, 9.939, 11.821], [0.987, 2.714, 5.327], [4.59, 3.482, 10.314], [1.383, 4.032, 7.478], [1.86, 5.415, 5.315], [4.829, 0.07, 7.603], [1.144, 3.27, 9.936], [8.178, 2.127, 10.303], [2.594, 0.757, 6.4], [7.766, 3.491, 6.395], [3.49, 0.543, 15.144], [0.278, 0.039, 5.519], [2.464, 6.873, 5.786], [5.509, 8.423, 11.443], [0.528, 1.597, 7.708], [10.471, 7.195, 10.719], [1.073, 1.298, 6.178], [1.912, 7.643, 19.374], [4.338, 4.919, 17.824], [7.99, 2.01, 19.251], [1.932, 8.623, 23.058], [0.462, 8.626, 21.664], [8.361, 10.023, 10.003], [8.432, 8.634, 21.457], [1.934, 1.621, 23.057], [3.656, 8.69, 19.224], [4.44, -0.078, 19.943], [5.945, 10.288, 15.262], [0.786, 10.374, 23.478], [5.722, 8.781, 18.262], [1.933, 5.119, 23.055], [9.85, 3.372, 21.942], [1.694, 2.178, 18.698], [7.186, 5.124, 23.042], [3.231, 6.871, 23.428], [4.596, 6.873, 21.952], [5.096, 3.434, 16.658], [3.23, 10.372, 23.433], [9.606, 6.622, 19.765], [7.174, 6.726, 18.669], [2.922, 10.126, 17.995], [8.433, 1.623, 21.46], [9.492, 1.618, 17.834], [0.465, 5.121, 21.659], [4.594, 10.373, 21.954], [8.164, 5.089, 19.349], [9.857, 8.922, 18.391], [3.482, 3.319, 15.714], [8.924, 4.198, 14.786], [3.178, 8.627, 21.472], [0.311, 6.505, 14.286], [6.898, 3.601, 19.59], [4.048, 3.37, 19.88], [1.336, 2.926, 13.776], [5.708, 8.624, 21.658], [4.597, 3.372, 21.951], [7.852, 8.729, 18.832], [3.657, 7.74, 17.266], [5.71, 1.621, 21.665], [10.05, 3.469, 11.895], [9.851, 6.873, 21.94], [0.43, 7.115, 18.37], [8.483, 6.876, 23.41], [6.04, 10.371, 23.476], [7.185, 8.624, 23.043], [8.436, 5.125, 21.457], [8.598, 2.627, 16.075], [0.786, 3.373, 23.478], [8.481, 10.376, 23.42], [3.182, 1.62, 21.471], [4.658, 1.718, 17.67], [5.308, 6.696, 17.704], [3.867, 8.694, 14.664], [7.188, 1.622, 23.048], [9.848, 10.376, 21.945], [3.23, 3.368, 23.427], [2.642, 9.299, 16.183], [3.454, 1.565, 19.253], [5.71, 5.124, 21.657], [6.041, 3.376, 23.473], [0.788, 6.87, 23.473], [4.479, 6.766, 19.699], [8.481, 3.375, 23.413], [0.309, 3.395, 18.167], [3.182, 5.119, 21.471], [7.709, 5.874, 15.129], [0.464, 1.624, 21.663], [6.042, 6.875, 23.471], [7.376, 7.637, 14.604], [3.131, 5.123, 19.405], [6.097, 0.151, 17.318], [2.034, 1.968, 15.294], [-0.111, 7.453, 15.389], [0.375, 4.355, 14.509], [6.509, 3.563, 13.435], [7.338, 0.126, 19.304], [8.824, 0.872, 15.273], [0.361, 3.141, 16.164], [7.796, 9.569, 14.575], [6.873, 5.034, 13.414], [9.602, 3.377, 19.856], [9.436, 6.668, 16.349], [6.439, 3.022, 14.884], [9.821, 8.802, 14.992], [9.836, 10.327, 16.774], [1.257, 5.159, 18.396], [7.838, 9.507, 16.961], [7.035, 2.118, 17.283], [1.108, 7.768, 16.347], [8.829, 4.255, 17.629], [1.126, 0.141, 16.013]]}, "run_times": ["melt and quench of 2 cells with the learned potential PET-MAD, 64 runs (166 atoms): 2,189 to 5,757 s each on 4 vCPUs (AMD EPYC, Intel Xeon).", "r²SCAN relaxation, 128 runs (166 atoms): 149 to 872 s each on 16 vCPUs (AMD EPYC, Intel Xeon).", "HSE06 single point, 4 runs (166 atoms): 520 to 951 s each on 16 vCPUs (AMD EPYC, Intel Xeon)."]}